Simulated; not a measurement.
{"material": "amorphous Ge₃₀Sb₁₆As₈Te₄₆", "family": "selector and phase-change alloys", "design": {"base": "Te", "second": "As", "second_percent": 8, "third": "Sb", "third_percent": 16, "fourth": "Ge", "fourth_percent": 30}, "nominal_atomic_percent": {"As": 8.0, "Ge": 30.0, "Sb": 16.0, "Te": 46.0}, "method": "One cell of this glass, which learned potentials quenched from the melt and DFT then relaxed. One cell's values scatter about the glass's. The melts were cooled under a load, which was chosen to bring six trial glasses near their measured densities. So fast a quench leaves more disorder than a real glass has, and the composition may really crystallise or unmix. VASP then calculated the cells in r²SCAN+rVV10 at one k-point, without spin. A cell counts as relaxed if no force is over 0.15 eV/Å. A learned potential proposes how the ions follow a strain or a field, and directions in which it slides are pinned. That can leave one cell's modulus a fifth too high. The moduli are Voigt's averages, an upper bound. Neighbours are counted within 0.4 Å of the sum of their covalent radii but not across four-membered rings, and their means are over the atoms. The mean bond length averages each kind of bond's median. The formation energy is from the elements' crystals and molecules, whose runs had their own cutoff and k-meshes, with no correction. The electrons' responses are plain r²SCAN's. The spectrum is of independent electrons on a finer mesh, with the empty bands raised by HSE06's shift. Tauc's line is fitted where α is 100,000 to 400,000 per cm. The index is at 1550 nm, from that spectrum alone. The index leaves out the defects' absorption, below the Tauc gap or under 0.25 eV in r²SCAN. A nearly gapless cell's index can be a fifth from the others'.", "check_against_measurements": {"summary": "Against measurements on chalcogenide films and glasses, this method's mean error, and its root-mean-square error in a change, were: density 3% low and 4% (32 cases, and 1 with no value); Young's modulus 14% low and 20% (32 cases); index 7% high and 11% (18 cases); dielectric constant κ 4% high and 24% (8 cases, and 2 with no value); Tauc gap 22% low and 29% (27 cases). Over amorphous materials of all sorts, they were 1% high and 2% for 50 bond lengths, and 1% high and 13% for 53 coordination numbers. Between like materials the Tauc gap did no better than predicting no change. There were too few cases to judge dielectric constant κ. No formation energy or thermal conductivity was compared.", "properties": {"density": {"bar": "met", "least_change_taken_as_resolved": "10%"}, "Young's modulus": {"bar": "missed, with an error in a change of 20%, against a bar of 13% and 44% for predicting no change", "least_change_taken_as_resolved": "22%"}, "refractive index": {"bar": "missed, with an error in a change of 11%, against a bar of 3.5% and 22% for predicting no change", "least_change_taken_as_resolved": "13%"}, "mean bond length": {"bar": "missed, with an error in a change of 2.7% among films, against a bar of 2% and 22% for predicting no change", "least_change_taken_as_resolved": "4%"}, "mean coordination number": {"bar": "missed, with an error in a change of 13% (15% among films), against a bar of 10% and 69% for predicting no change", "least_change_taken_as_resolved": "17%"}}, "failed": {"Tauc gap, between like materials": "an error in a change of 29%, against a bar of 9% and 24% for predicting no change"}}, "atoms_in_the_cell": {"As": 8, "Ge": 30, "Sb": 16, "Te": 46}, "density_g_per_cm3": 5.579, "youngs_modulus_gpa": 26.408, "mean_coordination": 2.92, "mean_bond_length_angstrom": 2.733, "formation_energy_ev_per_atom": 0.056, "bulk_modulus_gpa": 21.178, "shear_modulus_gpa": 10.219, "failures": [], "structure_from_the_learned_potential": {"cubic_cell_side_angstrom": 14.535, "positions_angstrom": {"As": [[13.447, 7.376, 8.561], [0.815, 14.475, 1.705], [13.735, 7.853, 10.938], [2.126, 5.669, 6.972], [7.519, 9.673, 13.673], [8.341, 11.929, 13.182], [13.073, 13.525, 1.627], [0.076, 5.153, 8.232]], "Ge": [[0.636, 8.887, 7.771], [0.296, 2.196, 2.503], [3.081, 8.168, 7.455], [6.998, 9.464, 1.558], [8.779, 3.85, 2.496], [13.867, 3.576, 13.47], [5.336, 9.159, 10.003], [2.188, 10.449, 5.021], [7.086, 13.767, 2.81], [7.539, 2.47, 0.681], [7.433, 5.771, 3.361], [5.506, 0.704, 9.657], [12.881, 12.293, 13.906], [2.364, 11.126, 10.61], [7.702, 7.606, 5.186], [2.321, 13.865, 8.091], [13.831, 11.847, 3.208], [1.328, 5.201, 4.691], [2.397, 13.534, 3.471], [12.507, 10.06, 4.325], [8.75, 9.72, 3.413], [14.023, 1.85, 5.946], [3.057, 5.577, 12.782], [0.641, 4.018, 0.953], [8.336, 13.031, 0.822], [1.572, 8.686, 11.166], [2.083, 2.192, 11.041], [8.949, 11.092, 5.6], [4.709, 10.451, 2.057], [8.527, 5.795, 14.224]], "Sb": [[6.137, 3.892, 6.475], [13.77, 7.336, 14.048], [12.826, 0.789, 10.099], [11.328, 4.642, 2.222], [10.72, 3.269, 7.571], [8.132, 7.661, 11.001], [8.901, 2.352, 11.533], [13.015, 10.474, 11.031], [9.37, 13.621, 9.089], [5.911, 12.847, 12.389], [10.986, 8.131, 3.159], [9.477, 14.446, 3.911], [2.233, 14.33, 13.903], [3.465, 3.195, 7.371], [10.586, 8.722, 7.968], [3.214, 6.358, 3.035]], "Te": [[6.422, 1.319, 12.545], [10.04, 6.337, 9.476], [5.738, 11.904, 4.07], [3.906, 10.783, 8.293], [11.376, 4.334, 13.916], [4.516, 12.948, 0.54], [12.695, 9.713, 0.585], [11.702, 0.669, 7.185], [7.016, 5.284, 12.046], [4.563, 0.39, 6.98], [12.409, 2.144, 3.411], [11.953, 3.46, 10.206], [8.155, 1.856, 8.818], [10.24, 6.728, 5.543], [4.514, 10.216, 12.336], [4.232, 8.628, 4.401], [3.218, 14.006, 10.707], [5.734, 1.354, 2.307], [6.784, 12.566, 9.577], [6.311, 6.54, 7.261], [13.168, 4.514, 6.116], [0.953, 11.887, 13.351], [0.08, 8.638, 5.167], [10.373, 14.386, 11.72], [2.024, 2.552, 4.423], [9.748, 8.148, 13.369], [11.502, 11.42, 6.313], [8.029, 13.472, 6.24], [6.448, 6.885, 1.141], [8.898, 2.586, 4.827], [10.304, 10.586, 10.252], [0.303, 13.24, 5.245], [14.464, 6.263, 2.104], [1.681, 11.017, 2.414], [7.899, 9.659, 7.514], [5.222, 4.402, 3.796], [1.991, 8.027, 13.736], [3.106, 3.815, 0.361], [14.435, 11.282, 8.695], [4.368, 3.407, 10.012], [13.938, 1.031, 12.942], [3.371, 7.135, 9.991], [9.65, 0.762, 0.736], [0.715, 4.78, 11.597], [10.155, 11.726, 2.179], [0.836, 1.717, 8.581]]}}, "structure_relaxed_by_dft": {"cubic_cell_side_angstrom": 14.665, "positions_angstrom": {"As": [[13.455, 7.339, 8.61], [0.813, 14.64, 1.697], [13.752, 7.811, 11.012], [2.108, 5.743, 7.012], [7.577, 9.787, 13.903], [8.441, 11.994, 13.296], [13.222, 13.695, 1.599], [0.046, 5.152, 8.298]], "Ge": [[0.529, 8.897, 7.844], [0.394, 2.263, 2.519], [3.011, 8.227, 7.494], [7.029, 9.661, 1.655], [8.896, 3.944, 2.442], [14.023, 3.571, 13.58], [5.318, 8.997, 10.22], [2.088, 10.552, 5.153], [7.136, 13.952, 2.776], [7.692, 2.521, 0.607], [7.553, 5.887, 3.447], [5.638, 0.67, 9.804], [13.079, 12.294, 14.061], [2.312, 11.185, 10.774], [7.747, 7.751, 5.347], [2.461, 14.047, 8.077], [13.933, 12.026, 3.249], [1.365, 5.255, 4.697], [2.36, 13.675, 3.514], [12.612, 10.188, 4.372], [8.818, 9.917, 3.442], [14.066, 1.795, 5.816], [3.069, 5.543, 12.735], [0.799, 4.0, 0.86], [8.404, 13.142, 0.799], [1.472, 8.705, 11.175], [2.082, 2.087, 11.019], [9.067, 11.212, 5.663], [4.724, 10.635, 2.122], [8.531, 5.896, 14.483]], "Sb": [[6.22, 4.035, 6.627], [13.981, 7.453, 14.151], [12.963, 0.816, 10.095], [11.462, 4.785, 2.235], [10.886, 3.365, 7.557], [8.163, 7.788, 11.273], [9.003, 2.311, 11.672], [13.13, 10.432, 11.152], [9.441, 13.75, 9.122], [5.995, 12.861, 12.447], [10.995, 8.265, 3.284], [9.591, 14.614, 3.882], [2.242, 14.418, 14.007], [3.519, 3.334, 7.386], [10.624, 8.779, 8.151], [3.362, 6.457, 3.217]], "Te": [[6.513, 1.203, 12.613], [9.976, 6.41, 9.657], [5.75, 12.127, 4.107], [4.017, 10.726, 8.57], [11.537, 4.405, 14.041], [4.557, 13.022, 0.448], [12.924, 9.773, 0.664], [11.769, 0.72, 7.162], [6.996, 5.431, 12.289], [4.734, 0.506, 7.116], [12.528, 2.246, 3.294], [12.044, 3.482, 10.244], [8.29, 1.829, 8.938], [10.287, 6.821, 5.655], [4.51, 10.264, 12.465], [4.195, 8.817, 4.557], [3.315, 14.08, 10.721], [5.855, 1.46, 2.236], [6.902, 12.623, 9.64], [6.283, 6.694, 7.36], [13.255, 4.535, 6.17], [1.045, 11.913, 13.619], [0.019, 8.691, 5.199], [10.496, 14.522, 11.73], [2.105, 2.547, 4.493], [9.779, 8.278, 13.749], [11.585, 11.501, 6.39], [8.076, 13.564, 6.189], [6.478, 7.061, 1.265], [8.996, 2.637, 4.768], [10.434, 10.679, 10.432], [0.238, 13.416, 5.304], [0.091, 6.243, 2.011], [1.649, 11.129, 2.529], [7.934, 9.795, 7.564], [5.33, 4.459, 3.919], [2.094, 8.015, 13.736], [3.255, 3.797, 0.185], [14.48, 11.314, 8.777], [4.423, 3.345, 10.087], [14.002, 1.027, 12.992], [3.255, 7.099, 10.011], [9.758, 0.746, 0.73], [0.673, 4.767, 11.653], [10.26, 11.825, 2.147], [0.859, 1.721, 8.55]]}}, "run_times": ["melt and quench on a learned NEP in LAMMPS, and an anneal on PET-MAD-S 1.6, 6 runs (100 atoms): 952 to 1,288 s each on 4 vCPUs (Intel Xeon).", "r²SCAN+rVV10 relaxation in VASP, 6 runs (100 atoms): 384 to 2,692 s each on 16 vCPUs (AMD EPYC, Intel Xeon).", "r²SCAN response to a field in VASP, with no result, 2 runs: 97 to 98 s each on 16 vCPUs (AMD EPYC).", "r²SCAN+rVV10 elastic constants in VASP, 6 runs (100 atoms): 564 to 1,400 s each on 16 vCPUs (AMD EPYC, Intel Xeon).", "HSE06 levels in VASP, 4 runs (100 atoms): 175 to 285 s each on 16 vCPUs (AMD EPYC, Intel Xeon).", "r²SCAN optical spectrum in VASP, 4 runs (100 atoms): 346 to 753 s each on 16 vCPUs (AMD EPYC, Intel Xeon).", "r²SCAN response to a field in VASP, 2 runs (100 atoms): 1,489 to 4,175 s each on 16 vCPUs (AMD EPYC, Intel Xeon).", "r²SCAN+rVV10 force constants in VASP, 2 runs (100 atoms): 583 to 1,769 s each on 16 vCPUs (AMD EPYC, Intel Xeon)."]}